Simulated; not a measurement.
{"material": "amorphous SiO₂/largely crystalline HfO₂ with an oxide layer of 75% Ti and 25% Te", "family": "dipole layers between amorphous silica and largely crystalline hafnia", "design": {"dopant": "Ti", "codopant": "Te", "share": 25}, "added_cations_1e14_per_cm2": {"Te": 1.81, "Ti": 5.44}, "method": "Learned potentials made this structure. NEP89 quenched the two films, and PET-MAD relaxed them, and then, with every mass set to 25 u, melted the middle of the stack at 5000 K, held it at 3200 K for 4.5 ps, cooled it to 1400 K in 9 ps and then to 100 K, and relaxed it. r²SCAN at 500 eV (PAW, Γ point, dipole correction) then relaxed it for up to 12 steps, towards 0.12 eV/Å. Atoms tagged 0 stayed where the potentials put them, and those tagged 2 moved as one body. The undoped stacks' and crystalline oxides' values were calculated beforehand in the DFT code, with the same PAW files. A threshold shift is the vacuum step of a blank, which is the same stack with a layer of HfO₂, less this stack's.", "check_against_measurements": "This method missed its check: for six elements, differences between mean shifts were 0.32 V off, where 0.25 was allowed and predicting no change gives 0.44. That supports a large change's direction, and not its size. The other quantities are unchecked. No measured shift was compared for Te. Measured with Ti alone, in other stacks: about +0.25 V for 1 nm of its oxide (Maeng et al., Applied Physics Letters 96, 082905, 2010).", "limits": "There is no silicon channel, gate metal or fixed charge, and the layer was put at the interface by hand. The potentials have no explicit long-range electrostatics. PET-MAD's energies favour large dipoles more than r²SCAN's do, so it probably exaggerates differences between layers. The slab's free faces can set its gap. The melt's height is fixed by an assumed volume for each oxide, which the added thickness mostly repeats.", "note": "This is one small glass. Its step scatters from glass to glass by 0.6 to 1.2 V, depending on the layer, so only the mean of many is a prediction. A state's shares are as the DFT code divides it among the atoms, and another division would give other shares.", "zero_of_the_shifts": "The blank only adds HfO₂ to HfO₂, which should shift nothing, yet its vacuum step lies 0.26 ± 0.05 V from that of the stack with no layer, for an unknown cause. So the zero of these shifts is unsure by about that much, and those from the blank were mostly more negative than the measured ones.", "threshold_shift_of_all_cells_V": {"mean": -0.373, "standard_error": 0.063, "cells": 126, "mean_from_the_stack_with_no_layer": -0.104}, "r2SCAN": {"vacuum_step_hafnia_less_silica_eV": -0.588, "slab_gap_eV": 2.671, "highest_filled_state_shares": {"O": 0.95, "Si": 0.0, "Hf": 0.05, "Ti": 0.0, "Te": 0.0}, "lowest_empty_state_shares": {"O": 0.19, "Si": 0.0, "Hf": 0.04, "Ti": 0.77, "Te": 0.0}, "threshold_shift_V": -0.777, "largest_force_left_eV_per_angstrom": 0.111, "dopants": {"Te": {"effective_coordination_number": 3.29, "oxygen_bond_angstrom": 1.923, "share_of_its_oxygens_on_Si": 0.0, "share_of_its_oxygens_on_Hf": 0.67}, "Ti": {"effective_coordination_number": 4.4, "oxygen_bond_angstrom": 1.872, "share_of_its_oxygens_on_Si": 0.18, "share_of_its_oxygens_on_Hf": 0.68}}, "Si_O_Si_bridges": 45, "oxygens_on_one_Si": 6, "O_O_bonds": 0}, "structure_from_the_learned_potentials": {"cell_angstrom": [10.5, 10.5, 29.0], "elements": "O O O O O Si Si O Si Si Si Si O O O O O O Si O O O Si O Si Si O Si Si O O O O O O Si O O O O Si O O O O Si Si Si O O O Si Si Si O O O O O O O Si O O O Si O O Si Si O O Hf O O O Hf Hf O O O O Hf O O Hf O O Hf O Hf O O O Hf O O O O O Hf Hf O O O O O O O Hf O O O O O O O Hf Hf Hf Hf O O O O O Hf O O Hf Hf O O Hf Hf O O Hf Hf O Hf Hf O O O O Ti O Ti O O O O O O Ti O O Ti Ti Te O Ti O Te O O O", "tags": "000111011101001011000011101100111010001100010100101011000010011110001111122112112121112111222211122221122222211211121122211122222212112112111221111111111111111111111111", "positions_angstrom": [[0.65, 7.372, 8.5], [7.923, 1.244, 8.729], [8.606, 9.774, 5.716], [2.452, 2.93, 13.022], [3.225, 9.865, 10.178], [8.164, 6.575, 9.758], [7.054, 9.508, 6.159], [7.128, 6.495, 10.964], [8.155, 2.798, 9.079], [5.754, 6.107, 11.684], [3.577, 5.791, 7.091], [6.187, 8.716, 12.811], [9.646, 9.429, 8.024], [1.666, 3.479, 5.164], [8.964, 7.947, 9.974], [0.365, 2.667, 7.262], [0.458, 4.142, 11.751], [2.07, 6.771, 10.735], [6.63, 6.561, 6.894], [2.725, 1.775, 6.786], [2.504, 6.864, 6.492], [7.392, 6.573, 8.339], [2.598, 1.347, 12.651], [1.57, 0.984, 11.432], [6.936, 3.433, 11.754], [6.426, 0.661, 8.466], [6.952, 3.283, 10.111], [9.578, 4.149, 10.972], [10.016, 9.482, 6.456], [9.395, 3.806, 5.391], [9.522, 2.884, 9.949], [9.255, 5.396, 9.981], [5.531, 0.62, 9.799], [0.58, 0.2, 6.273], [5.397, 9.212, 11.497], [1.262, 1.297, 7.275], [8.175, 3.65, 7.704], [7.003, 2.709, 5.465], [5.841, 4.565, 12.191], [4.598, 6.25, 10.56], [0.353, 3.848, 6.116], [1.536, 0.612, 8.704], [5.041, 6.431, 7.183], [6.683, 2.075, 12.58], [3.737, 4.37, 6.345], [1.661, 7.042, 12.294], [5.783, 1.675, 5.774], [3.136, 2.977, 5.78], [8.424, 4.016, 12.112], [4.432, 2.27, 5.047], [6.218, 7.831, 16.943], [7.929, 3.869, 6.118], [3.134, 5.72, 10.105], [1.726, 10.475, 10.163], [6.676, 9.743, 7.732], [6.801, 7.912, 5.989], [5.627, 1.62, 7.409], [6.175, 0.134, 5.332], [2.383, 8.321, 12.936], [0.434, 5.36, 6.732], [0.163, 8.031, 6.039], [10.246, 8.517, 9.208], [0.595, 9.335, 10.308], [2.15, 5.609, 13.038], [5.696, 7.147, 12.962], [0.928, 6.899, 6.945], [2.892, 5.455, 8.522], [7.207, 5.324, 6.007], [4.564, 10.431, 10.888], [2.002, 4.224, 12.177], [2.905, 4.285, 10.837], [0.046, 7.174, 12.398], [2.059, 9.103, 14.768], [1.593, 0.005, 21.94], [10.337, 8.11, 23.95], [3.615, 6.363, 16.595], [5.25, 10.473, 19.722], [3.34, 1.421, 22.423], [1.34, 7.313, 15.337], [5.466, 4.176, 16.156], [6.842, 0.051, 23.895], [7.679, 9.553, 15.888], [10.338, 6.67, 22.426], [8.589, 1.111, 14.504], [4.775, 8.527, 19.146], [8.619, 5.259, 19.821], [5.089, 7.784, 22.136], [3.512, 6.171, 20.206], [9.546, 0.012, 15.964], [7.779, 8.948, 12.592], [5.09, 9.258, 23.525], [8.6, 5.256, 21.941], [3.339, 0.052, 23.896], [8.586, 7.782, 22.139], [1.92, 1.541, 16.144], [4.611, 3.115, 18.887], [6.746, 6.51, 20.344], [6.836, 8.11, 23.953], [5.089, 2.536, 22.133], [6.841, 5.3, 23.895], [5.09, 4.007, 23.524], [4.775, 2.466, 17.025], [5.828, 9.764, 14.027], [10.342, 5.301, 23.9], [3.34, 5.302, 23.898], [3.34, 8.112, 23.951], [8.601, 0.004, 21.941], [1.592, 5.254, 21.941], [10.342, 0.05, 23.898], [10.057, 2.408, 18.199], [10.158, 6.615, 20.287], [8.59, 2.533, 22.138], [7.399, 5.817, 16.13], [10.27, 1.352, 20.209], [9.688, 8.552, 16.981], [1.589, 7.783, 22.14], [2.978, 3.176, 16.487], [10.496, 7.715, 18.681], [3.338, 6.672, 22.425], [6.837, 6.671, 22.426], [1.59, 9.257, 23.526], [1.109, 10.147, 16.258], [6.837, 1.138, 20.314], [3.76, 0.75, 16.393], [5.094, 0.008, 21.94], [10.342, 2.86, 23.948], [8.59, 9.256, 23.525], [6.838, 2.862, 23.949], [1.592, 2.533, 22.136], [1.592, 4.006, 23.525], [8.557, 0.105, 19.837], [3.342, 2.861, 23.95], [1.44, 6.35, 17.884], [3.33, 7.196, 18.607], [6.839, 1.423, 22.425], [7.082, 3.996, 19.911], [10.119, 5.301, 16.257], [8.593, 4.006, 23.525], [5.264, 4.628, 19.955], [7.148, 9.186, 19.574], [1.49, 0.076, 19.738], [10.341, 1.42, 22.424], [5.091, 5.257, 21.939], [3.383, 0.677, 20.166], [8.361, 6.908, 18.359], [10.461, 2.086, 16.161], [5.235, 10.063, 16.073], [1.419, 1.447, 18.226], [6.927, 0.934, 14.016], [4.071, 0.955, 12.068], [1.95, 8.684, 18.952], [8.945, 0.718, 17.931], [5.616, 0.414, 17.813], [10.327, 9.453, 14.2], [2.258, 0.653, 14.079], [9.358, 8.242, 13.306], [5.943, 1.438, 15.429], [10.184, 9.356, 19.759], [5.466, 5.88, 16.537], [8.114, 7.801, 16.318], [1.694, 5.66, 16.088], [10.012, 4.047, 19.237], [6.56, 7.62, 18.89], [3.889, 8.942, 15.64], [8.582, 4.351, 15.68], [8.66, 7.283, 14.622], [5.347, 5.934, 18.366], [8.332, 3.406, 17.245]]}, "structure_after_r2SCAN": {"cell_angstrom": [10.5, 10.5, 29.0], "elements": "O O O O O Si Si O Si Si Si Si O O O O O O Si O O O Si O Si Si O Si Si O O O O O O Si O O O O Si O O O O Si Si Si O O O Si Si Si O O O O O O O Si O O O Si O O Si Si O O Hf O O O Hf Hf O O O O Hf O O Hf O O Hf O Hf O O O Hf O O O O O Hf Hf O O O O O O O Hf O O O O O O O Hf Hf Hf Hf O O O O O Hf O O Hf Hf O O Hf Hf O O Hf Hf O Hf Hf O O O O Ti O Ti O O O O O O Ti O O Ti Ti Te O Ti O Te O O O", "tags": "000111011101001011000011101100111010001100010100101011000010011110001111122112112121112111222211122221122222211211121122211122222212112112111221111111111111111111111111", "positions_angstrom": [[0.65, 7.372, 8.5], [7.923, 1.244, 8.729], [8.606, 9.774, 5.716], [2.47, 2.857, 13.022], [3.221, 9.834, 10.15], [8.184, 6.541, 9.749], [7.054, 9.508, 6.159], [7.175, 6.434, 10.976], [8.165, 2.792, 9.079], [5.804, 6.015, 11.683], [3.577, 5.791, 7.091], [6.175, 8.653, 12.762], [9.646, 9.429, 8.024], [1.666, 3.479, 5.164], [8.963, 7.927, 9.975], [0.365, 2.667, 7.262], [0.511, 4.089, 11.701], [2.148, 6.712, 10.693], [6.63, 6.561, 6.894], [2.725, 1.775, 6.786], [2.504, 6.864, 6.492], [7.392, 6.573, 8.339], [2.584, 1.269, 12.636], [1.569, 0.974, 11.396], [6.999, 3.354, 11.794], [6.426, 0.661, 8.466], [6.98, 3.248, 10.141], [9.616, 4.118, 10.95], [10.016, 9.482, 6.456], [9.395, 3.806, 5.391], [9.547, 2.865, 9.917], [9.28, 5.368, 9.96], [5.53, 0.604, 9.797], [0.58, 0.2, 6.273], [5.392, 9.147, 11.445], [1.262, 1.297, 7.275], [8.175, 3.65, 7.704], [7.003, 2.709, 5.465], [5.904, 4.49, 12.234], [4.673, 6.128, 10.533], [0.353, 3.848, 6.116], [1.536, 0.612, 8.704], [5.041, 6.431, 7.183], [6.79, 1.984, 12.614], [3.737, 4.37, 6.345], [1.698, 6.961, 12.234], [5.783, 1.675, 5.774], [3.136, 2.977, 5.78], [8.488, 3.958, 12.113], [4.432, 2.27, 5.047], [6.399, 7.356, 16.771], [7.929, 3.869, 6.118], [3.192, 5.64, 10.096], [1.727, 10.453, 10.147], [6.676, 9.743, 7.732], [6.801, 7.912, 5.989], [5.627, 1.62, 7.409], [6.175, 0.134, 5.332], [2.413, 8.236, 12.879], [0.434, 5.36, 6.732], [0.163, 8.031, 6.039], [10.24, 8.51, 9.206], [0.593, 9.319, 10.305], [2.206, 5.536, 12.981], [5.708, 7.083, 12.929], [0.928, 6.899, 6.945], [2.892, 5.455, 8.522], [7.207, 5.324, 6.007], [4.56, 10.385, 10.868], [2.047, 4.14, 12.142], [2.957, 4.194, 10.808], [0.087, 7.066, 12.275], [2.091, 8.909, 14.745], [1.753, -0.524, 21.8], [10.497, 7.581, 23.81], [3.802, 5.967, 16.409], [5.397, 9.97, 19.598], [3.5, 0.893, 22.284], [1.498, 7.103, 15.316], [5.683, 3.776, 16.071], [7.002, -0.477, 23.755], [7.77, 9.214, 15.774], [10.498, 6.141, 22.287], [8.75, 0.875, 14.488], [4.948, 8.052, 18.992], [8.793, 4.69, 19.621], [5.249, 7.256, 21.997], [3.675, 5.724, 20.053], [9.564, -0.3, 15.946], [7.758, 8.987, 12.608], [5.25, 8.729, 23.385], [8.761, 4.727, 21.801], [3.5, -0.476, 23.756], [8.746, 7.253, 21.999], [1.95, 1.365, 16.061], [4.718, 2.696, 18.802], [6.94, 6.037, 20.189], [6.996, 7.582, 23.813], [5.249, 2.007, 21.993], [7.001, 4.772, 23.756], [5.25, 3.479, 23.384], [4.854, 2.165, 16.922], [5.766, 9.654, 13.992], [10.502, 4.772, 23.76], [3.5, 4.774, 23.758], [3.5, 7.583, 23.811], [8.761, -0.524, 21.801], [1.752, 4.726, 21.801], [10.502, -0.479, 23.758], [10.326, 2.047, 18.339], [10.276, 6.138, 20.092], [8.75, 2.005, 21.998], [7.601, 5.408, 15.915], [10.462, 0.806, 20.115], [9.788, 8.197, 16.84], [1.749, 7.254, 22.0], [3.047, 2.952, 16.484], [10.614, 7.244, 18.511], [3.498, 6.144, 22.286], [6.997, 6.143, 22.287], [1.75, 8.729, 23.386], [1.136, 9.965, 16.201], [6.986, 0.631, 20.174], [3.854, 0.585, 15.994], [5.254, -0.52, 21.8], [10.502, 2.332, 23.808], [8.75, 8.728, 23.386], [6.998, 2.333, 23.809], [1.753, 2.004, 21.996], [1.752, 3.478, 23.385], [8.709, -0.372, 19.71], [3.502, 2.332, 23.81], [1.596, 5.865, 17.714], [3.503, 6.745, 18.454], [6.999, 0.894, 22.285], [7.207, 3.513, 19.842], [10.273, 5.115, 15.871], [8.753, 3.478, 23.385], [5.42, 4.204, 19.816], [7.322, 8.744, 19.318], [1.669, -0.428, 19.61], [10.501, 0.891, 22.284], [5.251, 4.729, 21.799], [3.542, 0.167, 20.051], [8.53, 6.465, 18.162], [10.565, 2.046, 16.217], [5.214, 9.814, 15.943], [1.631, 1.064, 18.162], [7.074, 0.741, 13.989], [4.068, 0.886, 12.068], [2.11, 8.215, 18.784], [9.072, 0.465, 17.867], [5.528, 0.045, 17.689], [10.388, 9.191, 14.153], [2.176, 0.515, 14.006], [9.366, 8.119, 13.171], [6.22, 1.209, 15.462], [10.333, 8.881, 19.566], [5.651, 5.513, 16.364], [8.246, 7.425, 16.132], [1.871, 5.374, 15.874], [10.291, 3.454, 19.644], [6.763, 7.124, 18.726], [3.906, 8.631, 15.674], [8.824, 3.934, 15.77], [8.673, 7.039, 14.372], [5.525, 5.504, 18.201], [8.799, 3.533, 17.604]]}, "run_times": ["melt and quench of 2 cells with the learned potential PET-MAD, 64 runs (168 atoms): 2,744 to 5,994 s each on 4 vCPUs (AMD EPYC, Intel Xeon).", "r²SCAN relaxation, 128 runs (168 atoms): 97 to 1,153 s each on 16 vCPUs (AMD EPYC, Intel Xeon).", "HSE06 single point, 4 runs (168 atoms): 422 to 689 s each on 16 vCPUs (AMD EPYC, Intel Xeon)."]}